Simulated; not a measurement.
{"series": "Substitutional Au at the 90° Shockley partial (single period) in diamond-cubic elements", "what_changes": "the host", "about": "These values are gathered from the members' own records, and the series may have further members that aren't given here. A pair of members is compared in the methods that have both. The methods disagree on it if two put it in opposite orders, each by more than any stated margin, and it's otherwise too close to tell if one is within that margin. Signs are counted likewise. A percentage is null where the mean size is within the margin. Agreement between methods doesn't show that they're right.", "quantities": [{"quantity": "the binding energy at the best place found, with the Fermi level at mid-gap unless a note says otherwise, in eV (positive for attraction)", "methods_and_checks": ["Plane-wave PAW DFT, on periodic arrays of dislocations 1 to 4 nm apart. r²SCAN relaxed the structures, and the other methods are single points. This kind of calculation missed its small check against measurements. In Si, r²SCAN binds neutral O 44% and neutral B 90% more strongly than measured, and neutral Au 53% more weakly, though measurements average over sites. A weaker check of sites, mostly against images of nitride alloys, passed with 9 of 10: in eight cases in GaN, AlN and diamond (four from one experiment) r²SCAN puts the solute on the observed side of the core, as its size alone would, and in GaN it picks the dislocation that gathers more Al, but not the one that gathers more Mg. Binding energies in other hosts, and the charge levels, are unchecked."], "members": [{"member": "Si", "note": "Its record lists doubts.", "r²SCAN": 1.48, "HSE06": 1.6, "dielectric-dependent r²SCAN hybrid": 1.52}, {"member": "Ge", "note": "Its charge is −1 at the core and −1 in the perfect crystal. Its record lists doubts.", "r²SCAN": 1.29, "HSE06": 1.43, "dielectric-dependent r²SCAN hybrid": 1.35}], "agreement": {"margin": 0.03, "all methods": {"on_each_member's_sign": {"agree": 2, "disagree": 0}, "on_each_pair's_order": {"agree": 1, "disagree": 0}}, "HSE06 against r²SCAN": {"on_each_member's_sign": {"agree": 2, "disagree": 0}, "on_each_pair's_order": {"agree": 1, "disagree": 0}, "mean_difference": 0.13, "mean_absolute_difference_as_percent_of_the_mean_size": 9.4, "mean_absolute_difference_in_changes_between_members_as_percent_of_their_mean_size": 10.5}, "dielectric-dependent r²SCAN hybrid against r²SCAN": {"on_each_member's_sign": {"agree": 2, "disagree": 0}, "on_each_pair's_order": {"agree": 1, "disagree": 0}, "mean_difference": 0.05, "mean_absolute_difference_as_percent_of_the_mean_size": 3.6, "mean_absolute_difference_in_changes_between_members_as_percent_of_their_mean_size": 10.5}}}]}